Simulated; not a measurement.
{"formula": "VNi14Al", "space_group": "P4/mmm", "property": "relaxed structure and formation energy", "method": {"name": "r²SCAN", "program": "dft", "known_error": "On magnetic metals in our tests, it missed measured formation enthalpies by 0.08 eV per atom and volumes by 2% on average. Its competing phases and elements may have used any of our builds. Put on one zero, their energies agreed within 0.13 meV per atom in nine of ten, but about one magnetic run in fifty ended in another state."}, "notes": ["A learned potential took the relaxation's first steps, and DFT finished it. No distortion of lower symmetry was looked for, except any that an order of spins or orbitals brings, so the crystal may be unstable against one.", "The hull is built from a list of measured and predicted phases of these elements, in the same method. Most of those were relaxed by a learned potential and then loosely by DFT, which in a few left the potential's cell as it was.", "In our tests the cohesive energies of 22 transition metals missed by 0.4 eV per atom on average, and a compound carries its elements' errors in proportion.", "The states at the Fermi level are averaged over about 0.1 eV.", "A label such as Ni1 counts that element's sites, in the structure's order.", "The formation energy is relative to bcc V, ferromagnetic fcc Ni and fcc Al.", "Our list of phases has no other structure of this formula, so none was compared.", "r²SCAN can give a metal moments that are too large, or that the real one lacks, and can choose the wrong order."], "structure": {"cell": {"a": 4.953, "c": 6.997}, "sites": [["V", "1a", 0, 0, 0], ["Ni", "1b", 0, 0, 0.5], ["Ni", "1d", 0.5, 0.5, 0.5], ["Ni", "2e", 0, 0.5, 0.5], ["Ni", "2f", 0, 0.5, 0], ["Ni", "8r", 0.2489, 0.2489, 0.2523], ["Al", "1c", 0.5, 0.5, 0]], "relaxed_in": "r²SCAN", "before_relaxation": {"source": "a calculated one from the Alexandria database", "space_group": "P4/mmm", "cell": {"a": 5.012, "c": 7.047}, "sites": [["V", "1a", 0, 0, 0], ["Ni", "1b", 0, 0, 0.5], ["Ni", "1d", 0.5, 0.5, 0.5], ["Ni", "2e", 0, 0.5, 0.5], ["Ni", "2f", 0, 0.5, 0], ["Ni", "8r", 0.2486, 0.2486, 0.2513], ["Al", "1c", 0.5, 0.5, 0]]}}, "values": {"formation_energy_eV_per_atom": -0.14, "energy_above_hull_meV_per_atom": 34, "cohesive_energy_eV_per_atom": 4.73, "band_gap_eV": 0.0, "states_at_fermi_level_per_eV_per_atom": 1.08, "unenhanced_sommerfeld_coefficient_mJ_per_K2_per_mol_of_atoms": 2.55, "density_g_per_cm3": 8.7, "volume_Å3_per_atom": 10.73, "magnetic_order": "ferrimagnetic", "kind_of_order_is_decided_in_this_method": true, "net_moment_μB_per_formula_unit": 6.45, "dimensions_of_bonding": 3, "is_polar": false, "nearest_neighbours_Å": {"Ni–Ni": 2.46, "Ni–Al": 2.48, "V–Ni": 2.48}, "neighbours": {"V": "12 Ni at 2.48 Å [cuboctahedron]", "Ni1, Ni2 and Ni3": "12 Ni at 2.46 to 2.48 Å [cuboctahedron]", "Ni4": "2 V at 2.48 Å, 2 Al at 2.48 Å and 8 Ni at 2.49 Å [cuboctahedron]", "Ni5": "10 Ni (3 at 2.46, 3 at 2.47 and 4 at 2.49 Å), 1 V at 2.48 Å and 1 Al at 2.49 Å [cuboctahedron]", "Al": "12 Ni (4 at 2.48 and 8 at 2.49 Å) [cuboctahedron]"}, "shortest_distances_of_other_pairs_Å": {"V–Al": 3.5}, "lowest_mixture_of_other_formulas": [{"formula": "VNi6Al", "space_group": "P4/mmm", "share_of_atoms": 0.5, "formation_energy_eV_per_atom": -0.349, "structure_is_by_analogy": true}, {"formula": "Ni", "share_of_atoms": 0.5}], "energy_above_that_mixture_meV_per_atom": 34}, "notes_on_the_results": {"notes": ["The relaxed crystal is itself among the listed phases, one from Alexandria."]}, "run_times": {"relaxation_and_ground_state": ["The learned potential PET-OMat, first guess at the structure, which DFT may not use (16 atoms): 8 s on 4 vCPUs (AMD EPYC).", "r²SCAN single point (16 atoms, 64 k-points, spin-polarised): 43 s on 4 vCPUs (AMD EPYC).", "r²SCAN relaxation (16 atoms, 216 k-points, spin-polarised, 5 steps): 14 s on 16 vCPUs (Intel Xeon).", "r²SCAN single point, 25 runs (16 atoms, 256 k-points, light settings): from 8 s to 2.2 min (spin-polarised) on 4 vCPUs, summing to 18 min.", "r²SCAN single point, 52 runs (16 atoms, spin-polarised): from 13 s to 75 s (both of those: 256 k-points, light settings) on 16 vCPUs, summing to 32 min.", "r²SCAN single point with band energies (16 atoms, 1,200 k-points, bands at 144 k-points, spin-polarised): 95 s on 16 vCPUs (Intel Xeon).", "Together these used 10 vCPU-hours."]}}